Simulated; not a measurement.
{"formula": "CoPd4Pt3", "space_group": "C2/m", "property": "electric field gradients and quadrupole couplings", "method": {"name": "r²SCAN", "program": "our DFT code", "known_error": "These runs use our DFT code's usual PAW data, as the ground state did."}, "notes": ["The gradients are for atoms at rest. Vzz is the tensor's principal value of largest size. A coupling is the size of eQVzz/h, for the isotope's tabulated quadrupole moment Q (Stone, IAEA, INDC(NDS)-0833, 2021). A site's number counts its element's sites in the structure's order.", "Spin–orbit coupling is left out, which can move the gradients at and beside Pt. In our tests it moved some heavy elements' by next to nothing, and Bi's in Bi₂Se₃ by over half.", "The gradients are those of the magnetic state, whose order, uneven filling of the orbitals or slight distortion can give a site a gradient or an asymmetry that the structure's symmetry forbids. Where it makes a site's atoms differ, the largest is given. An NQR line leaves out the hyperfine field of that order, which would split it.", "The remaining notes are on the crystal's structure and ground state.", "r²SCAN puts the magnetic metals Cr, Fe and Co too low in energy beside many of their compounds, so one that has been made can seem unstable, most of all where that element is among its competing phases.", "r²SCAN can give a metal moments that are too large, or that the real one lacks, and can choose the wrong order."], "caution": "Some of these results are doubtful; see the notes after them.", "values": {"sites": {"Co": {"Vzz_1e21_V_per_m2": 4.55, "asymmetry": 0.6, "isotope": "59Co", "quadrupole_coupling_size_MHz": 46.2, "highest_NQR_line_MHz": 9.52}, "Pd1": {"Vzz_1e21_V_per_m2": 1.2, "asymmetry": 0.32, "isotope": "105Pd", "quadrupole_coupling_size_MHz": 19.2, "highest_NQR_line_MHz": 5.64}, "Pd2": {"Vzz_1e21_V_per_m2": 1.73, "asymmetry": 0.09, "isotope": "105Pd", "quadrupole_coupling_size_MHz": 27.6, "highest_NQR_line_MHz": 8.26}, "Pt1": {"Vzz_1e21_V_per_m2": 3.46, "asymmetry": 0.05, "Vzz_axis": "at 79° to its shortest bond (to Pd)"}, "Pt2": {"Vzz_1e21_V_per_m2": -6.05, "asymmetry": 0.05, "Vzz_axis": "at 89° to its shortest bond (to Pt)"}}}, "structure": {"cell": {"a": 18.803, "b": 2.745, "c": 4.727, "beta": 104.71}, "sites": [["Co", "2a", 0, 0, 0], ["Pd", "4i", 0.1215, 0, 0.7861], ["Pd", "4i", 0.3804, 0, 0.7192], ["Pt", "2d", 0, 0.5, 0.5], ["Pt", "4i", 0.2493, 0, 0.2497]], "relaxed_in": "r²SCAN", "starting_structure": "a calculated one from the Alexandria database"}, "ground_state": {"method": "r²SCAN", "program": "our DFT code", "energy_above_hull_meV_per_atom": 48, "magnetic_order": "ferromagnetic"}, "notes_on_the_results": {"notes": ["The gradient at Pd1, Pd2, Pt1 and Pt2 is what is left of large parts that cancel. In our repeats of gradients over 0.3 × 10²¹ V/m² that passed our other checks, our DFT code's and VASP's sizes differed by over a quarter at 3 of 36 sites of Pd.", "At Co, Pd1 and Pd2, a coarser mesh of k-points may change the gradient by up to a quarter, or by 0.04 × 10²¹ V/m² where it is small.", "We haven't compared a gradient at Pt1 and Pt2 with measurement, so the known error doesn't cover it."]}, "run_times": {"this_property": ["Our DFT code, r²SCAN single point with electric field gradients (8 atoms, 3,240 k-points, spin-polarised): 3.9 min on 16 vCPUs (Intel Xeon).", "Our DFT code, r²SCAN single point with electric field gradients on a coarser k-mesh as a check (8 atoms, 1,568 k-points, spin-polarised): 63 s on 16 vCPUs (Intel Xeon).", "Together these used 78 vCPU-minutes."]}}